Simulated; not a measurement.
{"formula": "Ba2YO3F", "space_group": "P4/nmm", "property": "effective masses", "method": {"name": "r²SCAN without spin–orbit coupling or phonons, as the bare bands' conductivity masses, averaged over each edge's carriers at 300 K", "program": "The DFT code and BoltzTraP2 26.3.1", "known_error": "In our tests against HSE06 with spin–orbit coupling, r²SCAN's mean masses were 8% off for the electrons of 12 semiconductors and 13% off for the holes of nine, which were mostly too light."}, "notes": ["A carrier's mass is the harmonic mean over directions.", "The distance to the next band is the least at one k-point, among the states within 0.1 eV of the edge.", "Values are capped at 50 mₑ. A heavier mass is only rough, and the interpolation's noise can make it far too light.", "The remaining notes are on the crystal's structure and ground state.", "The gap in r²SCAN is typically 20 to 30% too narrow, by our tests."], "structure": {"origin_choice": 2, "cell": {"a": 4.367, "c": 13.661}, "sites": [["Ba", "2c", 0.25, 0.25, 0.1017], ["Ba", "2c", 0.25, 0.25, 0.38], ["Y", "2c", 0.25, 0.25, 0.7595], ["O", "2c", 0.25, 0.25, 0.919], ["O", "4f", 0.75, 0.25, 0.2642], ["F", "2c", 0.25, 0.25, 0.5746]], "relaxed_in": "r²SCAN", "starting_structure": "a calculated one, made by putting other elements into a structure from the Materials Project or the Crystallography Open Database and relaxing it with the learned potential PET-OMat"}, "values": {"electron_mass_mₑ": 0.76, "electron_masses_by_direction_mₑ": {"in the ab plane": 0.55, "along c": 3.6}, "electron_density_of_states_mass_mₑ": 0.86, "effective_density_of_conduction_states_at_300_K_per_cm3": 2e+19, "conduction_bottom_at": "Γ", "distance_to_the_next_conduction_band_eV": 0.39, "hole_mass_mₑ": 1.5, "hole_masses_by_direction_mₑ": {"in the ab plane": 1.0, "along c": "over 50"}, "hole_density_of_states_mass_mₑ": 4.2, "effective_density_of_valence_states_at_300_K_per_cm3": 2.2e+20, "valence_top_at": "Z", "distance_to_the_next_valence_band_eV": 0.0}, "ground_state": {"method": "r²SCAN", "program": "dft", "energy_above_hull_meV_per_atom": 7, "magnetic_order": "none"}, "notes_on_the_results": {"notes": ["The valence band comes within 0.02 eV of its top at Γ too.", "Holes, whose edge lies at Z: 1.00 mₑ in the ab plane and 240 along c, with a harmonic mean of 1.49. Their band comes within 0.02 eV of that edge at Γ, where the gap counts as direct. Their density-of-states mass, with all bands and valleys, is 4.20 mₑ. Two bands meet at the edge."]}, "run_times": {"this_property": ["r²SCAN single point with band energies, 2 runs (14 atoms, 32 k-points): 7 s (bands at 1 k-point) and 13 s (bands at 30 k-points) on 4 vCPUs (AMD EPYC).", "r²SCAN single point with band energies, 5 runs (14 atoms, 32 k-points): from 8 s (bands at 69 k-points) to 14 s (bands at 320 k-points) on 16 vCPUs (AMD EPYC), summing to 56 s.", "BoltzTraP2, band interpolation and Boltzmann transport (14 atoms, 7 bands, 353 irreducible k-points): 9 s on 4 vCPUs (AMD EPYC).", "Together these used 17 vCPU-minutes."]}}